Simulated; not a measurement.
{"series": "Core levels after adsorption of water and the alcohols, ROH, on amorphous InGaZnO₄ with 6.9 OH per nm²", "what_changes": "the group R", "about": "These values are gathered from the members' own records, and the series may have further members that aren't given here. A pair of members is compared in the methods that have both. The methods disagree on it if two put it in opposite orders, each by more than any stated margin, and it's otherwise too close to tell if one is within that margin. Signs are counted likewise. A percentage is null where the mean size is within the margin. Agreement between methods doesn't show that they're right.", "quantities": [{"quantity": "O 1s binding energy from the clean face's vacuum level, in eV", "methods_and_checks": ["Plane-wave PAW DFT in VASP 6.6.1, as the difference of total energies with and without a core hole, corrected on a surface for the hole's periodic images. Each functional takes the same structure, which r²SCAN+rVV10 in our DFT code relaxed, mostly from a learned potential's proposal. Each element's binding energies are tied to one measured line, so the functionals' agreement on their size shows little, and it's their changes between members that test them. The runs have a frozen core, and on our test molecules r²SCAN's 2p shifts of Al, Si, P and S were on average 6 to 7% larger than all-electron PySCF's, by up to 0.6 eV, and some metals' were off by as large a share or more. A small shift whose initial- and final-state parts nearly cancel can be off by a larger one. A member with unlike atoms of an element gives the sort that its note names. Unless the quantity names an element, that atom can be of another element from one member to the next, as the one that binds comes first. Outside metals each face has its own zero, its vacuum level, so a change of binding energy between faces includes that of their potentials, and spectra wouldn't show it as it stands. Members can differ in their site and coverage, and their own records have the known errors."], "members": [{"member": "H2O", "note": "1s of O in H2O, bonded to 2 H, and to Ga of the surface; its sort is unchecked against measurements", "r²SCAN": 537.72, "HSE06": 537.76, "PBEsol": 537.56}, {"member": "MeOH", "note": "1s of O in MeOH, bonded to H and C, and to Ga of the surface; its sort is unchecked against measurements", "r²SCAN": 538.23, "HSE06": 538.26, "PBEsol": 538.17}, {"member": "EtOH", "note": "1s of O in EtOH, bonded to H and C, and to Ga of the surface; its sort is unchecked against measurements", "r²SCAN": 537.5, "HSE06": 537.54, "PBEsol": 537.46}, {"member": "iPrOH", "note": "1s of O in iPrOH, bonded to H and C, and to Ga of the surface; its sort is unchecked against measurements", "r²SCAN": 537.85, "HSE06": 537.88, "PBEsol": 537.79}], "agreement": {"margin": 0.1, "all methods": {"on_each_member's_sign": {"agree": 4, "disagree": 0}, "on_each_pair's_order": {"agree": 5, "disagree": 0, "too_close_to_tell": 1}}, "HSE06 against r²SCAN": {"on_each_member's_sign": {"agree": 4, "disagree": 0}, "on_each_pair's_order": {"agree": 6, "disagree": 0}, "mean_difference": 0.035, "mean_absolute_difference_as_percent_of_the_mean_size": 0.0, "mean_absolute_difference_in_changes_between_members_as_percent_of_their_mean_size": 1.7}, "PBEsol against r²SCAN": {"on_each_member's_sign": {"agree": 4, "disagree": 0}, "on_each_pair's_order": {"agree": 5, "disagree": 0, "too_close_to_tell": 1}, "mean_difference": -0.08, "mean_absolute_difference_as_percent_of_the_mean_size": 0.0, "mean_absolute_difference_in_changes_between_members_as_percent_of_their_mean_size": 15.5}}}, {"quantity": "shift of the named atom's line from the free molecule's, in eV", "methods_and_checks": ["Plane-wave PAW DFT in VASP 6.6.1, as the difference of total energies with and without a core hole, corrected on a surface for the hole's periodic images. Each functional takes the same structure, which r²SCAN+rVV10 in our DFT code relaxed, mostly from a learned potential's proposal. Each element's binding energies are tied to one measured line, so the functionals' agreement on their size shows little, and it's their changes between members that test them. The runs have a frozen core, and on our test molecules r²SCAN's 2p shifts of Al, Si, P and S were on average 6 to 7% larger than all-electron PySCF's, by up to 0.6 eV, and some metals' were off by as large a share or more. A small shift whose initial- and final-state parts nearly cancel can be off by a larger one. A member with unlike atoms of an element gives the sort that its note names. Unless the quantity names an element, that atom can be of another element from one member to the next, as the one that binds comes first. Outside metals each face has its own zero, its vacuum level, so a change of binding energy between faces includes that of their potentials, and spectra wouldn't show it as it stands. Members can differ in their site and coverage, and their own records have the known errors."], "members": [{"member": "H2O", "note": "1s of O in H2O, bonded to 2 H, and to Ga of the surface; counted from free H2O's O bonded to 2 H; its sort is unchecked against measurements", "r²SCAN": -2.17, "HSE06": -2.14, "PBEsol": -2.34}, {"member": "MeOH", "note": "1s of O in MeOH, bonded to H and C, and to Ga of the surface; counted from free MeOH's O bonded to H and C; its sort is unchecked against measurements", "r²SCAN": -0.88, "HSE06": -0.84, "PBEsol": -1.01}, {"member": "EtOH", "note": "1s of O in EtOH, bonded to H and C, and to Ga of the surface; counted from free EtOH's O bonded to H and C; its sort is unchecked against measurements", "r²SCAN": -1.26, "HSE06": -1.22, "PBEsol": -1.37}, {"member": "iPrOH", "note": "1s of O in iPrOH, bonded to H and C, and to Ga of the surface; counted from free iPrOH's O bonded to H and C; its sort is unchecked against measurements", "r²SCAN": -0.65, "HSE06": -0.61, "PBEsol": -0.77}], "agreement": {"margin": 0.1, "all methods": {"on_each_member's_sign": {"agree": 4, "disagree": 0}, "on_each_pair's_order": {"agree": 6, "disagree": 0}}, "HSE06 against r²SCAN": {"on_each_member's_sign": {"agree": 4, "disagree": 0}, "on_each_pair's_order": {"agree": 6, "disagree": 0}, "mean_difference": 0.0375, "mean_absolute_difference_as_percent_of_the_mean_size": 3.0, "mean_absolute_difference_in_changes_between_members_as_percent_of_their_mean_size": 0.6}, "PBEsol against r²SCAN": {"on_each_member's_sign": {"agree": 4, "disagree": 0}, "on_each_pair's_order": {"agree": 6, "disagree": 0}, "mean_difference": -0.133, "mean_absolute_difference_as_percent_of_the_mean_size": 10.7, "mean_absolute_difference_in_changes_between_members_as_percent_of_their_mean_size": 3.8}}}, {"quantity": "shift from the substrate's own line, of a surface atom that the species has changed, in eV", "methods_and_checks": ["Plane-wave PAW DFT in VASP 6.6.1, as the difference of total energies with and without a core hole, corrected on a surface for the hole's periodic images. Each functional takes the same structure, which r²SCAN+rVV10 in our DFT code relaxed, mostly from a learned potential's proposal. Each element's binding energies are tied to one measured line, so the functionals' agreement on their size shows little, and it's their changes between members that test them. The runs have a frozen core, and on our test molecules r²SCAN's 2p shifts of Al, Si, P and S were on average 6 to 7% larger than all-electron PySCF's, by up to 0.6 eV, and some metals' were off by as large a share or more. A small shift whose initial- and final-state parts nearly cancel can be off by a larger one. A member with unlike atoms of an element gives the sort that its note names. Unless the quantity names an element, that atom can be of another element from one member to the next, as the one that binds comes first. Outside metals each face has its own zero, its vacuum level, so a change of binding energy between faces includes that of their potentials, and spectra wouldn't show it as it stands. Members can differ in their site and coverage, and their own records have the known errors."], "members": [{"member": "H2O", "note": "2p3/2 of surface Ga bonded to 4 O, and to O of the species; its sort is unchecked against measurements", "r²SCAN": 0.51, "HSE06": 0.55, "PBEsol": 0.5}, {"member": "MeOH", "note": "2p3/2 of surface Ga bonded to 4 O, and to O of the species; its sort is unchecked against measurements", "r²SCAN": 0.55, "HSE06": 0.59, "PBEsol": 0.54}, {"member": "EtOH", "note": "2p3/2 of surface Ga bonded to 4 O, and to O of the species; its sort is unchecked against measurements", "r²SCAN": 0.49, "HSE06": 0.53, "PBEsol": 0.49}, {"member": "iPrOH", "note": "2p3/2 of surface Ga bonded to 4 O, and to O of the species; its sort is unchecked against measurements", "r²SCAN": 0.53, "HSE06": 0.57, "PBEsol": 0.53}], "agreement": {"margin": 0.1, "all methods": {"on_each_member's_sign": {"agree": 4, "disagree": 0}, "on_each_pair's_order": {"agree": 0, "disagree": 0, "too_close_to_tell": 6}}, "HSE06 against r²SCAN": {"on_each_member's_sign": {"agree": 4, "disagree": 0}, "on_each_pair's_order": {"agree": 0, "disagree": 0, "too_close_to_tell": 6}, "mean_difference": 0.04, "mean_absolute_difference_as_percent_of_the_mean_size": 7.7, "mean_absolute_difference_in_changes_between_members_as_percent_of_their_mean_size": null}, "PBEsol against r²SCAN": {"on_each_member's_sign": {"agree": 4, "disagree": 0}, "on_each_pair's_order": {"agree": 0, "disagree": 0, "too_close_to_tell": 6}, "mean_difference": -0.005, "mean_absolute_difference_as_percent_of_the_mean_size": 1.0, "mean_absolute_difference_in_changes_between_members_as_percent_of_their_mean_size": null}}}, {"quantity": "C 1s binding energy from the clean face's vacuum level, in eV", "methods_and_checks": ["Plane-wave PAW DFT in VASP 6.6.1, as the difference of total energies with and without a core hole, corrected on a surface for the hole's periodic images. Each functional takes the same structure, which r²SCAN+rVV10 in our DFT code relaxed, mostly from a learned potential's proposal. Each element's binding energies are tied to one measured line, so the functionals' agreement on their size shows little, and it's their changes between members that test them. The runs have a frozen core, and on our test molecules r²SCAN's 2p shifts of Al, Si, P and S were on average 6 to 7% larger than all-electron PySCF's, by up to 0.6 eV, and some metals' were off by as large a share or more. A small shift whose initial- and final-state parts nearly cancel can be off by a larger one. A member with unlike atoms of an element gives the sort that its note names. Unless the quantity names an element, that atom can be of another element from one member to the next, as the one that binds comes first. Outside metals each face has its own zero, its vacuum level, so a change of binding energy between faces includes that of their potentials, and spectra wouldn't show it as it stands. Members can differ in their site and coverage, and their own records have the known errors."], "members": [{"member": "MeOH", "note": "1s of C in MeOH, bonded to 3 H and O; its sort is unchecked against measurements", "r²SCAN": 291.74, "HSE06": 291.82, "PBEsol": 291.56}, {"member": "EtOH", "note": "1s of C in EtOH, bonded to 2 H, O and C; its sort is unchecked against measurements", "r²SCAN": 291.14, "HSE06": 291.23, "PBEsol": 291.01}, {"member": "iPrOH", "note": "1s of C in iPrOH, bonded to H, O and 2 C; its sort is unchecked against measurements", "r²SCAN": 291.77, "HSE06": 291.89, "PBEsol": 291.68}], "agreement": {"margin": 0.1, "all methods": {"on_each_member's_sign": {"agree": 3, "disagree": 0}, "on_each_pair's_order": {"agree": 2, "disagree": 0, "too_close_to_tell": 1}}, "HSE06 against r²SCAN": {"on_each_member's_sign": {"agree": 3, "disagree": 0}, "on_each_pair's_order": {"agree": 2, "disagree": 0, "too_close_to_tell": 1}, "mean_difference": 0.0967, "mean_absolute_difference_as_percent_of_the_mean_size": 0.0, "mean_absolute_difference_in_changes_between_members_as_percent_of_their_mean_size": 6.3}, "PBEsol against r²SCAN": {"on_each_member's_sign": {"agree": 3, "disagree": 0}, "on_each_pair's_order": {"agree": 2, "disagree": 0, "too_close_to_tell": 1}, "mean_difference": -0.133, "mean_absolute_difference_as_percent_of_the_mean_size": 0.0, "mean_absolute_difference_in_changes_between_members_as_percent_of_their_mean_size": 14.3}}}]}